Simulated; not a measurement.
{"formula": "BaAu2S2", "space_group": "I4_1/amd", "property": "surface energy and band edges", "of": {"face": "(1 0 1)", "terminations": ["Au, with BaS at 0.70 Å beneath it as cut", "BaS, with S at 1.42 Å beneath it as cut"]}, "method": {"name": "r²SCAN+rVV10 on a slab", "program": "dft"}, "notes": ["The cut breaks 8.7 Ba–S (3.14 to 3.21 Å) and 2.2 Au–S (2.31 Å) bonds per nm², for the two new faces together.", "The slab's two sides differ, so its energy and stress are their means, and any pair of numbers is in the order of the terminations.", "The slab is bare and stoichiometric. A learned potential (PET-OMat) chose its cut.", "The values leave out spin–orbit coupling.", "The remaining notes are on the crystal's structure and ground state.", "The gap in r²SCAN+rVV10 is typically 20 to 30% too narrow, by our tests."], "caution": "Some of these results are doubtful; see the notes after them.", "structure": {"origin_choice": 2, "cell": {"a": 6.411, "c": 12.801}, "sites": [["Ba", "4a", 0, 0.75, 0.125], ["Au", "8d", 0, 0, 0.5], ["S", "8e", 0, 0.25, 0.1201]], "relaxed_in": "r²SCAN+rVV10", "starting_structure": "a measured one from the Crystallography Open Database", "slab": {"atoms": 40, "thickness_A": 22.9, "surface_cell": {"a": 6.41, "b": 7.84, "gamma": 114.1}}}, "values": {"mean_surface_energy_J_per_m2": null, "ionisation_energy_eV": null, "electron_affinity_eV": null}, "ground_state": {"method": "r²SCAN+rVV10", "program": "dft", "energy_above_hull_meV_per_atom": 0, "magnetic_order": "none"}, "notes_on_the_results": {"notes": ["As cut, the slab has an electric field inside, from a polar cut or from charge that passes between its sides, and it wasn't relaxed. Another termination of this face needn't have one. Such a field tilts a slab's levels, and makes its energy depend on its thickness. So its figures are unreliable, and none is given as a value."], "on_the_method": {"known_error": "None applies, since it gives no value."}}, "run_times": {"this_property": ["The learned potential PET-OMat, first guess at the structure, which DFT may not use (10 atoms): 7 s on 4 vCPUs (Intel Xeon).", "The learned potential PET-OMat, screening and relaxations of candidate slabs, 3 runs (at most 128 atoms): from 82 s (1 face) to 8.1 min (12 faces) on 16 vCPUs, summing to 11 min.", "r²SCAN+rVV10 relaxation in a fixed cell, 8 runs (cell with vacuum): from 24 s (20 atoms, 9 k-points, 6 steps) to 4.0 min (100 atoms, 4 k-points, 8 steps) on 16 vCPUs (AMD EPYC), summing to 10 min.", "r²SCAN+rVV10 single point (60 atoms, 4 k-points, cell with vacuum): 4 s on one H100 GPU.", "r²SCAN+rVV10 single point, 7 runs: from 16 s (10 atoms, 80 k-points) to 47 s (40 atoms, 4 k-points, cell with vacuum) on 4 vCPUs, summing to 3.4 min.", "r²SCAN+rVV10 single point, 12 runs: from 21 s (20 atoms, 25 k-points, cell with vacuum) to 1.7 min (40 atoms, 81 k-points, cell with vacuum) on 16 vCPUs, summing to 9.6 min.", "r²SCAN+rVV10 single point with band energies, 4 runs (cell with vacuum): from 62 s (30 atoms, 25 k-points, bands at 16 k-points) to 4.4 min (100 atoms, 4 k-points, bands at 14 k-points) on 16 vCPUs (AMD EPYC), summing to 9.2 min.", "r²SCAN+rVV10 single point with band energies (10 atoms, 32 k-points, bands at 1 k-point): 11 s on 4 vCPUs (AMD EPYC).", "HSE06 single point with band energies (10 atoms, 32 k-points, bands at 1 k-point): 17 s on 16 vCPUs (Intel Xeon).", "HSE06 single point, 2 runs (60 atoms, cell with vacuum): 58 min (2 k-points) and 4.8 h (4 k-points) on 32 vCPUs.", "HSE06 single point, 2 runs (cell with vacuum): 4.0 min (20 atoms, 9 k-points) and 18 min (40 atoms, 4 k-points) on 16 vCPUs (AMD EPYC).", "Together these used 200 vCPU-hours and 4 s of an H100.", "These runs were for 5 cuts of its faces together."]}}